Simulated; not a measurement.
{"formula": "Y5Rh4Ir", "space_group": "P4/mmm", "property": "electric field gradients and quadrupole couplings", "method": {"name": "r²SCAN", "program": "dft", "known_error": "In our tests on 74 crystals, none a known magnet or with a U, 83 quadrupole couplings lay typically 10% from the measured ones, but small ones can be far off, and in four salts with nearly degenerate d orbitals Fe's Mössbauer splittings were mostly 1.6 to 3 times too large."}, "notes": ["Spin–orbit coupling is left out, which can move the gradients at and beside Ir. In our tests it moved some heavy elements' by next to nothing, and Bi's in Bi₂Se₃ by over half.", "The gradients are those of the magnetic state, whose order, uneven filling of the orbitals or slight distortion can give a site a gradient or an asymmetry that the structure's symmetry forbids."], "caution": "Some of these results are doubtful; see the notes after them.", "values": {"sites": null}, "structure": {"cell": {"a": 3.422, "c": 17.025}, "sites": [["Y", "1a", 0, 0, 0], ["Y", "2g", 0, 0, 0.1999], ["Y", "2g", 0, 0, 0.4004], ["Rh", "2h", 0.5, 0.5, 0.0999], ["Rh", "2h", 0.5, 0.5, 0.2989], ["Ir", "1d", 0.5, 0.5, 0.5]], "relaxed_in": "r²SCAN", "starting_structure": "a calculated one from the Alexandria database"}, "ground_state": {"method": "r²SCAN", "program": "dft", "energy_above_hull_meV_per_atom": 7, "magnetic_order": "ferromagnetic", "kind_of_order_is_decided_in_this_method": false}, "notes_on_the_results": {"notes": ["The gradients are for atoms at rest. Vzz is the tensor's principal value of largest size, in 10²¹ V/m², and η its asymmetry. C_Q is the size of eQVzz/h, for ¹⁹¹Ir, which has spin 3/2 and Q = +816 mb (Stone, IAEA, INDC(NDS)-0833, 2021). A site's number counts its element's sites in the structure's order. None is given as a value, since a gradient at Ir didn't settle.", "The gradient at Ir didn't settle, since its Vzz of about −0.88 changes by 0.38 on a coarser mesh of k-points.", "Vzz at other sites: Y1 +0.35, Y2 +0.35, Y3 +0.21, Rh1 −0.38, Rh2 −0.58. Vzz at Y3 and Rh1 is unsure, since it changes much with the k-points.", "At another element's site that isn't called unsure, a coarser mesh of k-points may change the gradient by up to a quarter, or by 0.04 × 10²¹ V/m² where it is small.", "The remaining notes are on the crystal's structure and ground state.", "The magnetic order is undecided, since the lowest states are too close to rank with confidence. DFT often gives a metal weak moments that the real one lacks, so this one's may not be real."]}, "run_times": {"this_property": ["r²SCAN single point with electric field gradients, 2 runs (10 atoms, spin-polarised, 800 eV cutoff): 1.9 min (1,014 k-points) and 3.5 min (1,944 k-points) on 16 vCPUs (AMD EPYC)."]}}